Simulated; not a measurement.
{"material": "amorphous Al₀.₆Ta₀.₄O₁.₃₈N₀.₃₅ on GaN", "family": "amorphous insulators on GaN and silicon carbide", "design": {"channel": "GaN", "host": "Al", "guest": "Ta", "share": 0.4, "nitrogen": 0.2}, "what": "one cell of amorphous Al₀.₆Ta₀.₄O₁.₃₈N₀.₃₅", "formula": "Al24Ta16N14O55", "method": "Quenched from the melt with the learned potential PET-MAD, which also gave the vibrations, and relaxed with its cell in r²SCAN (our DFT code). The gap with vibrations is from one snapshot, so its difference from the gap at rest is noisy. A gap is at Γ. It passes over one filled level for every 20 anions, and up to as many empty ones that are spread over fewer than ten atoms. The optical permittivity is from r²SCAN in VASP.", "check_against_measurements": {"summary": "Barriers for holes were compared with 18 photoemission values from three groups, mostly of simple oxides on GaN. A change of insulator within one group's values was 0.63 eV off, against 1.03 eV for predicting no change, but among the metal oxides alone it was hardly better than predicting no change. Barriers for electrons failed the same check (1.6 eV off, no better than no change), and oxynitrides, the interface's own dipole and the other properties are unchecked.", "properties": {"barrier for holes": {"bar": "missed, with an error in a change of 0.63 eV, where 0.5 was allowed and predicting no change gives 1.03", "least_change_taken_as_resolved": "0.65 eV"}}, "failed": {"barrier for electrons": "an error in a change of 1.63 eV, against a bar of 0.50 and 1.60 for predicting no change"}}, "known_limit": "Against 12 measured cases on GaN and SiC, ten of this method's conduction edges were within about 0.8 eV, as often high as low. MgO's was about 3 eV too low, and that of an oxide of Al and Ti 1.5 eV too high. So a change in the barrier for electrons between insulators was no better than predicting none.", "caveats": ["By our own rule, a cell is partly crystallised if its cations' strongest Bragg peak is over half a perfect crystal's. Glassy ones have 0.15 to 0.4 of it, and some lie between.", "The hybrid's gaps of these glasses can miss those of real films by about 2 eV either way. Silica's is 9.9 eV against a measured 8.9 (Afanas'ev and Stesmans, 2000), and MgO's barriers on GaN are 2.3 eV for holes and 0.1 for electrons, against a measured 1.2 and 2.8 (Supardan and colleagues, 2019)."], "quench_ps": 14.4, "partly_crystallised": false, "density_g_cm3": 5.439, "optical_permittivity_zz": 3.788, "gap_ev": {"r2scan": 3.161, "hse06": 4.018, "dielectric_dependent_pbe0": 4.887, "dielectric_dependent_pbe0_with_vibrations": 4.658}, "cations": {"Al": {"anions_around": 4.458, "median_bond_angstrom": 1.819}, "Ta": {"anions_around": 5.312, "median_bond_angstrom": 1.972}}, "largest_force_left_ev_angstrom": 0.021, "structure_from_learned_potential": {"lattice_angstrom": [[11.282, 0.0, 0.0], [0.0, 11.282, 0.0], [0.0, 0.0, 11.282]], "sites_fractional": [["Al", 0.2333, 0.7285, 0.1723], ["O", 0.5888, 0.3688, 0.1556], ["Al", 0.4725, 0.2612, 0.1689], ["O", 0.4296, 0.4542, 0.4746], ["O", 0.357, 0.7072, 0.27], ["O", 0.5532, 0.6008, 0.6094], ["O", 0.1407, 0.7077, 0.2975], ["O", 0.914, 0.2503, 0.9374], ["O", 0.9762, 0.541, 0.6391], ["Al", 0.2953, 0.0005, 0.4272], ["O", 0.4704, 0.2157, 0.3154], ["O", 0.729, 0.164, 0.0354], ["O", 0.7961, 0.4363, 0.6026], ["O", 0.3327, 0.2972, 0.1106], ["Al", 0.2825, 0.3428, 0.8145], ["Al", 0.0297, 0.3564, 0.9105], ["O", 0.2983, 0.4521, 0.94], ["O", 0.0774, 0.3925, 0.0584], ["Al", 0.4707, 0.1508, 0.9278], ["Al", 0.628, 0.6326, 0.4663], ["Ta", 0.8871, 0.186, 0.0901], ["O", 0.1733, 0.9698, 0.811], ["O", 0.5524, 0.2927, 0.9285], ["O", 0.9806, 0.6875, 0.4688], ["O", 0.1263, 0.3761, 0.266], ["O", 0.207, 0.0488, 0.5487], ["O", 0.2091, 0.5824, 0.485], ["Al", 0.8506, 0.7931, 0.4728], ["O", 0.5265, 0.8589, 0.6512], ["Ta", 0.1167, 0.8173, 0.8159], ["O", 0.1345, 0.3097, 0.8167], ["O", 0.5931, 0.783, 0.8498], ["N", 0.8424, 0.3327, 0.196], ["O", 0.9338, 0.4768, 0.38], ["Al", 0.083, 0.6343, 0.5758], ["Ta", 0.2364, 0.4284, 0.112], ["Ta", 0.6256, 0.4419, 0.9875], ["O", 0.9441, 0.5869, 0.1403], ["O", 0.7697, 0.6641, 0.5238], ["O", 0.5012, 0.1336, 0.0851], ["O", 0.2445, 0.6015, 0.0833], ["Ta", 0.1054, 0.0095, 0.1606], ["O", 0.3371, 0.2003, 0.8578], ["Al", 0.615, 0.9402, 0.8492], ["Ta", 0.9675, 0.4401, 0.2243], ["N", 0.6824, 0.2844, 0.4058], ["N", 0.1932, 0.0558, 0.3051], ["O", 0.0252, 0.8671, 0.1901], ["N", 0.779, 0.7496, 0.0304], ["Ta", 0.8451, 0.901, 0.968], ["Al", 0.5293, 0.7214, 0.7184], ["N", 0.9223, 0.0192, 0.06], ["Ta", 0.707, 0.2902, 0.5784], ["Al", 0.263, 0.7169, 0.3996], ["Al", 0.2498, 0.0739, 0.8954], ["N", 0.7355, 0.398, 0.8561], ["O", 0.9827, 0.8994, 0.4268], ["Al", 0.5942, 0.7437, 0.0069], ["Ta", 0.7228, 0.2288, 0.8664], ["O", 0.1188, 0.7513, 0.6668], ["Al", 0.0032, 0.7827, 0.3165], ["N", 0.7782, 0.9567, 0.8186], ["O", 0.9588, 0.4887, 0.8763], ["Ta", 0.8863, 0.6384, 0.9566], ["Ta", 0.7479, 0.6499, 0.2063], ["N", 0.6876, 0.5451, 0.3307], ["N", 0.9723, 0.7871, 0.9099], ["O", 0.4608, 0.0222, 0.4501], ["Ta", 0.5915, 0.131, 0.3918], ["Al", 0.5901, 0.0154, 0.1348], ["O", 0.0252, 0.1701, 0.2017], ["O", 0.8412, 0.7577, 0.3095], ["Al", 0.4689, 0.8706, 0.5107], ["O", 0.6376, 0.9281, 0.0129], ["O", 0.0127, 0.1828, 0.4385], ["O", 0.7723, 0.9007, 0.5481], ["Al", 0.4936, 0.7805, 0.2665], ["Al", 0.1254, 0.212, 0.3309], ["Ta", 0.0492, 0.0377, 0.5083], ["Al", 0.4699, 0.462, 0.6265], ["Al", 0.8552, 0.492, 0.7496], ["Al", 0.6965, 0.3868, 0.2782], ["O", 0.2195, 0.7256, 0.8973], ["O", 0.569, 0.3422, 0.643], ["N", 0.9627, 0.0293, 0.6492], ["O", 0.3875, 0.0016, 0.9395], ["Al", 0.8783, 0.548, 0.5095], ["O", 0.6645, 0.0511, 0.2673], ["N", 0.316, 0.8443, 0.4682], ["Ta", 0.2826, 0.4358, 0.4123], ["N", 0.6037, 0.7204, 0.1708], ["N", 0.5291, 0.5734, 0.9584], ["O", 0.6676, 0.1093, 0.5485], ["O", 0.4703, 0.921, 0.1884], ["Al", 0.3763, 0.9047, 0.0599], ["O", 0.2362, 0.2825, 0.4319], ["O", 0.5862, 0.0956, 0.8359], ["O", 0.4233, 0.7628, 0.0128], ["O", 0.5521, 0.7662, 0.4152], ["Ta", 0.3628, 0.6186, 0.9264], ["O", 0.3469, 0.4231, 0.7041], ["O", 0.7488, 0.5277, 0.0698], ["Ta", 0.7994, 0.023, 0.6595], ["O", 0.1708, 0.0839, 0.0257], ["O", 0.3244, 0.471, 0.2579], ["O", 0.3963, 0.6577, 0.7718], ["O", 0.8012, 0.626, 0.8164], ["O", 0.2352, 0.8743, 0.1155], ["N", 0.7852, 0.2014, 0.7112]]}, "structure_after_r2scan": {"lattice_angstrom": [[11.693, -0.114, 0.188], [-0.114, 11.056, 0.079], [0.188, 0.079, 10.912]], "sites_fractional": [["Al", 0.2713, 0.7352, 0.1629], ["O", 0.5943, 0.3707, 0.161], ["Al", 0.4731, 0.2659, 0.1723], ["O", 0.4363, 0.4817, 0.4718], ["O", 0.3761, 0.7022, 0.2749], ["O", 0.5773, 0.6049, 0.6023], ["O", 0.1645, 0.7243, 0.2906], ["O", 0.8993, 0.2478, 0.9495], ["O", 0.9685, 0.547, 0.6321], ["Al", 0.2991, 0.9991, 0.4449], ["O", 0.4685, 0.2217, 0.3245], ["O", 0.7151, 0.1238, 0.0465], ["O", 0.7883, 0.4423, 0.5996], ["O", 0.3451, 0.3261, 0.1218], ["Al", 0.265, 0.3404, 0.7963], ["Al", 0.0235, 0.3462, 0.9152], ["O", 0.2895, 0.4495, 0.9139], ["O", 0.0784, 0.3969, 0.0582], ["Al", 0.4655, 0.1565, 0.9173], ["Al", 0.6464, 0.6449, 0.4606], ["Ta", 0.8753, 0.1474, 0.0935], ["O", 0.1671, 0.9782, 0.8227], ["O", 0.5519, 0.2963, 0.9343], ["O", 0.9834, 0.6783, 0.4405], ["O", 0.1078, 0.3302, 0.2612], ["O", 0.2043, 0.0346, 0.5712], ["O", 0.2058, 0.5947, 0.505], ["Al", 0.8562, 0.809, 0.454], ["O", 0.5246, 0.8623, 0.6742], ["Ta", 0.1382, 0.8177, 0.7963], ["O", 0.1252, 0.2922, 0.8165], ["O", 0.5913, 0.76, 0.8556], ["N", 0.8335, 0.3244, 0.1917], ["O", 0.9329, 0.4575, 0.3809], ["Al", 0.0707, 0.6458, 0.5651], ["Ta", 0.2243, 0.4244, 0.1446], ["Ta", 0.6229, 0.4444, 0.9913], ["O", 0.9386, 0.5765, 0.1368], ["O", 0.782, 0.6804, 0.5197], ["O", 0.4871, 0.1353, 0.0844], ["O", 0.2488, 0.5934, 0.0846], ["Ta", 0.1295, 0.0145, 0.1718], ["O", 0.3388, 0.2115, 0.8438], ["Al", 0.5929, 0.9293, 0.8316], ["Ta", 0.9617, 0.4192, 0.2195], ["N", 0.6724, 0.2946, 0.4153], ["N", 0.2013, 0.062, 0.3228], ["O", 0.0394, 0.8744, 0.176], ["N", 0.8144, 0.7718, 0.0208], ["Ta", 0.8766, 0.8886, 0.9067], ["Al", 0.5418, 0.7074, 0.7192], ["N", 0.9248, 0.0139, 0.0031], ["Ta", 0.6886, 0.3001, 0.5904], ["Al", 0.2736, 0.7159, 0.4014], ["Al", 0.247, 0.0871, 0.8971], ["N", 0.733, 0.3945, 0.8531], ["O", 0.9951, 0.8956, 0.4258], ["Al", 0.5597, 0.7408, 0.0135], ["Ta", 0.7226, 0.2213, 0.871], ["O", 0.1077, 0.7806, 0.6348], ["Al", 0.0205, 0.7785, 0.3039], ["N", 0.7496, 0.9394, 0.7997], ["O", 0.9563, 0.4783, 0.8699], ["Ta", 0.8962, 0.6313, 0.9552], ["Ta", 0.7562, 0.6682, 0.1938], ["N", 0.7066, 0.5547, 0.3271], ["N", 0.0028, 0.7629, 0.8837], ["O", 0.4566, 0.0309, 0.4716], ["Ta", 0.5844, 0.1357, 0.3994], ["Al", 0.594, 0.0277, 0.1254], ["O", 0.9942, 0.1228, 0.2066], ["O", 0.8531, 0.7738, 0.2915], ["Al", 0.4731, 0.8754, 0.5242], ["O", 0.5674, 0.9199, 0.0013], ["O", 0.0159, 0.1637, 0.4681], ["O", 0.7774, 0.9274, 0.5137], ["Al", 0.5034, 0.7905, 0.2753], ["Al", 0.1322, 0.2084, 0.368], ["Ta", 0.0516, 0.0157, 0.5365], ["Al", 0.466, 0.485, 0.6348], ["Al", 0.852, 0.4902, 0.747], ["Al", 0.7024, 0.3916, 0.2795], ["O", 0.2527, 0.7203, 0.8516], ["O", 0.5531, 0.3571, 0.6567], ["N", 0.954, 0.9971, 0.6801], ["O", 0.3772, 0.0116, 0.9275], ["Al", 0.8761, 0.5512, 0.4976], ["O", 0.6586, 0.0592, 0.2705], ["N", 0.3297, 0.8406, 0.4789], ["Ta", 0.2838, 0.4395, 0.4751], ["N", 0.6143, 0.7355, 0.1691], ["N", 0.5126, 0.5659, 0.9782], ["O", 0.6513, 0.118, 0.5636], ["O", 0.4748, 0.9313, 0.2048], ["Al", 0.4001, 0.9226, 0.0593], ["O", 0.2306, 0.2839, 0.4613], ["O", 0.5846, 0.0983, 0.8328], ["O", 0.4015, 0.7572, 0.0296], ["O", 0.5647, 0.78, 0.4237], ["Ta", 0.3584, 0.6022, 0.923], ["O", 0.3172, 0.413, 0.6581], ["O", 0.7449, 0.5459, 0.0554], ["Ta", 0.7961, 0.0241, 0.6542], ["O", 0.1793, 0.1141, 0.0376], ["O", 0.2666, 0.478, 0.3007], ["O", 0.4248, 0.6005, 0.7539], ["O", 0.8085, 0.6274, 0.8152], ["O", 0.257, 0.8931, 0.1225], ["N", 0.7862, 0.2019, 0.7112]]}, "run_times": ["r²SCAN and HSE06 on the channel's crystal in our DFT code (4 atoms): 11 s on 16 vCPUs (Intel Xeon).", "melt, quench and vibrations of the glass with PET-MAD, 6 runs (109 atoms): 1,528 to 2,719 s each on 4 vCPUs (AMD EPYC).", "r²SCAN relaxation of the glass in our DFT code, 6 runs (109 atoms): 95 to 395 s each on 16 vCPUs (AMD EPYC).", "levels of the glass in our DFT code, once with HSE06 and twice with dielectric-dependent PBE0, 6 runs (109 atoms): 181 to 647 s each on 16 vCPUs (AMD EPYC, Intel Xeon).", "melt and quench of the insulator on the channel with PET-MAD, 10 runs (299 atoms): 1,351 to 4,237 s each on 16 vCPUs (AMD EPYC).", "r²SCAN relaxation of the stack in our DFT code, 10 runs (389 atoms): 424 to 868 s each on 16 vCPUs (AMD EPYC, Intel Xeon)."]}